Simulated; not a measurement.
{"formula": "La2Sn2O7", "space_group": "Fd-3m", "property": "phonon spectrum", "method": {"name": "harmonic phonons by finite displacements in r²SCAN", "program": "The DFT code for the forces and phonopy 4.13 for the interpolation, with our own scripts for the force constants and sums", "known_error": "In our tests of r²SCAN on insulators without moments, the highest optical frequency at Γ, without any longitudinal shift, was typically 1.3% from the measured one (91 crystals) and the entropy at 298 K 1.2% (62), with nine in ten within about 6 and 4%, but one soft polar mode was 30% too low."}, "notes": ["The force constants are from frozen waves at 3 distinct wavevectors, on a superlattice that is at least 15 Å across.", "The LO–TO splitting is from Born charges and ε∞ found by perturbation theory with r²SCAN.", "The sums over the modes are given whether or not the crystal survives to each temperature, and leave out anharmonicity and thermal expansion.", "An instability between the calculated wavevectors could be missed, as could a weak one to a uniform strain.", "The Debye temperature is that of a Debye spectrum with the same mean frequency, and can lie far from the usual one, which rests on the sound waves.", "The dispersion's lines are in the reciprocal axes of the conventional cell, and run from Γ up to the wave that doubles the primitive cell. A point with * is interpolated, which is least sure for the lowest branches, and can make a real mode imaginary. At ζ = 0 the longitudinal modes have their shift for that direction.", "The values leave out spin–orbit coupling.", "The remaining notes are on the crystal's structure and ground state.", "The gap in r²SCAN is typically 20 to 30% too narrow, by our tests."], "structure": {"origin_choice": 2, "cell": {"a": 10.728}, "sites": [["La", "16c", 0, 0, 0], ["Sn", "16d", 0.5, 0.5, 0.5], ["O", "8a", 0.125, 0.125, 0.125], ["O", "48f", 0.4201, 0.125, 0.125]], "relaxed_in": "r²SCAN", "starting_structure": "a calculated one from the Materials Project"}, "values": {"has_imaginary_modes": false, "highest_frequency_cm-1": 703, "optical_frequencies_at_gamma_cm-1": [68, 68, 68, 102, 102, 105, 105, 105, 146, 146, 146, 156, 156, 156, 194, 194, 205, 205, 205, 236, 236, 236, 249, 270, 270, 270, 280, 292, 292, 292, 318, 318, 318, 324, 324, 343, 343, 343, 374, 374, 376, 376, 376, 389, 389, 389, 450, 484, 490, 490, 490, 516, 516, 516, 565, 565, 565, 634, 634, 634, 686, 686, 686], "frequencies_at_zone_boundary_cm-1": {"L": [70, 71, 71, 78, 78, 109, 109, 115, 115, 137, 139, 139, 146, 162, 169, 169, 178, 179, 179, 184, 207, 207, 212, 212, 241, 242, 244, 269, 269, 274, 274, 294, 294, 298, 298, 324, 338, 338, 363, 363, 370, 370, 375, 375, 378, 378, 378, 393, 455, 458, 490, 508, 514, 514, 523, 524, 524, 561, 561, 609, 609, 630, 635, 693, 693, 700], "X": [77, 77, 90, 90, 96, 96, 107, 107, 137, 137, 137, 137, 164, 164, 168, 168, 178, 178, 181, 181, 207, 207, 211, 211, 228, 228, 248, 248, 256, 256, 292, 292, 303, 303, 313, 313, 348, 348, 350, 350, 364, 364, 370, 370, 381, 381, 392, 392, 458, 458, 503, 503, 506, 506, 525, 525, 548, 548, 577, 577, 621, 621, 667, 667, 701, 701]}, "dispersion_cm-1": {"(ζ, 0, 0)": {"ζ = 0": [0, 0, 0, 68, 68, 68, 102, 102, 105, 105, 111, 146, 146, 151, 156, 156, 156, 194, 194, 205, 205, 232, 236, 236, 236, 249, 270, 270, 270, 280, 292, 292, 292, 318, 318, 320, 324, 324, 343, 343, 374, 374, 374, 376, 376, 389, 389, 389, 450, 483, 484, 490, 490, 490, 516, 516, 516, 565, 565, 634, 634, 634, 649, 686, 686, 686], "ζ = 1/2*": [53, 53, 76, 77, 77, 96, 99, 116, 116, 117, 132, 140, 140, 153, 153, 165, 166, 191, 194, 194, 197, 225, 225, 230, 238, 248, 260, 263, 267, 273, 281, 281, 294, 294, 316, 316, 332, 345, 345, 359, 366, 369, 373, 373, 380, 385, 385, 392, 452, 465, 494, 494, 509, 514, 514, 520, 523, 558, 558, 620, 626, 626, 654, 680, 694, 694], "ζ = 1": [77, 77, 90, 90, 96, 96, 107, 107, 137, 137, 137, 137, 164, 164, 168, 168, 178, 178, 181, 181, 207, 207, 211, 211, 228, 228, 248, 248, 256, 256, 292, 292, 303, 303, 313, 313, 348, 348, 350, 350, 364, 364, 370, 370, 381, 381, 392, 392, 458, 458, 503, 503, 506, 506, 525, 525, 548, 548, 577, 577, 621, 621, 667, 667, 701, 701]}, "(ζ, ζ, 0)": {"ζ = 0": [0, 0, 0, 68, 68, 68, 102, 102, 105, 105, 111, 146, 146, 151, 156, 156, 156, 194, 194, 205, 205, 232, 236, 236, 236, 249, 270, 270, 270, 280, 292, 292, 292, 318, 318, 320, 324, 324, 343, 343, 374, 374, 374, 376, 376, 389, 389, 389, 450, 483, 484, 490, 490, 490, 516, 516, 516, 565, 565, 634, 634, 634, 649, 686, 686, 686], "ζ = 1/2*": [65, 74, 76, 81, 90, 101, 111, 113, 125, 127, 138, 141, 142, 152, 153, 173, 177, 179, 192, 198, 199, 206, 213, 220, 233, 246, 250, 261, 267, 268, 282, 287, 296, 297, 311, 311, 340, 350, 357, 362, 364, 368, 371, 378, 378, 379, 386, 392, 454, 460, 498, 503, 509, 515, 520, 520, 523, 566, 570, 591, 613, 629, 651, 686, 693, 701], "ζ = 1": [77, 77, 90, 90, 96, 96, 107, 107, 137, 137, 137, 137, 164, 164, 168, 168, 178, 178, 181, 181, 207, 207, 211, 211, 228, 228, 248, 248, 256, 256, 292, 292, 303, 303, 313, 313, 348, 348, 350, 350, 364, 364, 370, 370, 381, 381, 392, 392, 458, 458, 503, 503, 506, 506, 525, 525, 548, 548, 577, 577, 621, 621, 667, 667, 701, 701]}, "(ζ, ζ, ζ)": {"ζ = 0": [0, 0, 0, 68, 68, 68, 102, 102, 105, 105, 111, 146, 146, 151, 156, 156, 156, 194, 194, 205, 205, 232, 236, 236, 236, 249, 270, 270, 270, 280, 292, 292, 292, 318, 318, 320, 324, 324, 343, 343, 374, 374, 374, 376, 376, 389, 389, 389, 450, 483, 484, 490, 490, 490, 516, 516, 516, 565, 565, 634, 634, 634, 649, 686, 686, 686], "ζ = 1/4*": [44, 44, 69, 77, 77, 87, 106, 106, 110, 110, 132, 144, 144, 151, 159, 159, 161, 193, 193, 202, 202, 220, 228, 228, 239, 244, 265, 269, 274, 274, 279, 291, 291, 298, 298, 322, 337, 337, 355, 355, 370, 370, 375, 375, 375, 386, 386, 391, 452, 466, 490, 504, 504, 504, 517, 517, 519, 564, 564, 622, 622, 635, 639, 690, 690, 694], "ζ = 1/2": [70, 71, 71, 78, 78, 109, 109, 115, 115, 137, 139, 139, 146, 162, 169, 169, 178, 179, 179, 184, 207, 207, 212, 212, 241, 242, 244, 269, 269, 274, 274, 294, 294, 298, 298, 324, 338, 338, 363, 363, 370, 370, 375, 375, 378, 378, 378, 393, 455, 458, 490, 508, 514, 514, 523, 524, 524, 561, 561, 609, 609, 630, 635, 693, 693, 700]}}, "density_of_states": {"bin_width_cm-1": 40, "percent_of_modes": [0, 4, 9, 9, 9, 7, 8, 8, 5, 13, 0, 3, 7, 4, 3, 4, 2, 4]}, "mean_frequency_cm-1": 324, "mean_frequency_by_element_cm-1": {"La": 137, "Sn": 210, "O": 410}, "debye_temperature_of_the_mean_frequency_K": 621, "widest_gap_cm-1": 57, "branch_groups": [{"branches": 48, "range_cm-1": [0, 393], "kinetic_energy_percent": {"O": 51, "La": 25, "Sn": 24}}, {"branches": 18, "range_cm-1": [450, 703], "kinetic_energy_percent": {"O": 96}}], "zero_point_energy_meV_per_atom": 60.2, "vibrational_free_energy_meV_per_atom": {"50 K": 60, "100 K": 58, "200 K": 48, "298 K": 31, "600 K": -62, "1000 K": -240}, "vibrational_entropy_J_per_K_mol_atoms": {"50 K": 1.4, "100 K": 5.3, "200 K": 13.8, "298 K": 21.1, "600 K": 36.4, "1000 K": 48.7}, "isochoric_heat_capacity_J_per_K_mol_atoms": {"50 K": 3.2, "100 K": 8.6, "200 K": 16.2, "298 K": 19.9, "600 K": 23.4, "1000 K": 24.4}, "isochoric_specific_heat_at_298_K_J_per_g_K": 0.349, "mean_on_site_force_constant_N_per_m": {"La": 201, "Sn": 393, "O": 180}, "rms_displacement_along_one_axis_at_298_K_Å": {"La": 0.071, "Sn": 0.054, "O": 0.077}, "rms_displacement_along_one_axis_at_0_K_Å": {"La": 0.033, "Sn": 0.029, "O": 0.056}}, "ground_state": {"method": "r²SCAN", "program": "dft", "energy_above_hull_meV_per_atom": 0, "magnetic_order": "none"}, "notes_on_the_results": {"notes": ["The optical frequencies at Γ are without the shift of the longitudinal modes, which takes none above the highest.", "The zone's boundary is listed only where a wave doubles the cell. The softest mode there has 100% of its kinetic energy on La, and moves the atoms mostly across the wavevector. La moves furthest."]}, "run_times": {"this_property": ["r²SCAN single point (22 atoms, 4×4×4 k-mesh): 13 s on 4 vCPUs (AMD EPYC).", "r²SCAN single point, 19 runs: from 15 s (22 atoms, 4×4×4 k-mesh) to 38 s (44 atoms, 32 k-points) on 16 vCPUs, summing to 9.2 min.", "r²SCAN DFPT permittivity and Born charges with their ground state (22 atoms, 3×3×3 k-mesh, 4×4×4 k-mesh for the field's response in a reduced basis): 76 s on 16 vCPUs (AMD EPYC).", "phonopy, phonon spectrum and thermal properties from given force constants (22 atoms): 4 s on 4 vCPUs (AMD EPYC).", "phonopy, phonon density of states from given force constants (22 atoms): 3 s on 4 vCPUs (AMD EPYC).", "phonopy, phonon dispersion from given force constants (22 atoms): 2 s on 4 vCPUs (AMD EPYC).", "Together these used 2.8 vCPU-hours."]}}